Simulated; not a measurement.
{"formula": "BaBi2Ta2O9", "space_group": "Cmc2_1", "property": "spin–orbit splittings at the band edges", "method": {"name": "r²SCAN with spin–orbit coupling", "program": "dft", "known_error": "In our tests on 11 semiconductors with no atom heavier than tellurium, r²SCAN's split-off energies were typically 5% under the measured ones (in Carrier and Wei, arXiv:cond-mat/0403409), while its gaps are usually too narrow, and its spin splittings have had only one test against measurement (Sakano et al., arXiv:1205.3005)."}, "notes": ["The bands, and so the gap, were made self-consistent with spin–orbit coupling, with no atom moved.", "Coordinates of k are in the reciprocal axes of the conventional cell.", "The remaining notes are on the crystal's structure and ground state.", "The crystal's structure is within 0.1 Å of space group Fmm2."], "structure": {"cell": {"a": 25.301, "b": 5.602, "c": 5.637}, "sites": [["Ba", "4a", 0, 0.2499, 0], ["Bi", "8b", 0.201, 0.2517, 0.1176], ["Ta", "8b", 0.0855, 0.2501, 0.506], ["O", "4a", 0, 0.2491, 0.4933], ["O", "8b", 0.0786, 0.4994, 0.2441], ["O", "8b", 0.0791, 0.0008, 0.244], ["O", "8b", 0.1594, 0.2528, 0.4816], ["O", "8b", 0.25, 0.4988, 0.8089]], "relaxed_in": "r²SCAN", "starting_structure": "a guess, made by putting other elements into another crystal's structure, and relaxing or resizing it with learned potentials"}, "values": {"r²SCAN_gap_without_the_coupling_eV": 2.85, "r²SCAN_gap_with_the_coupling_eV": 2.84, "valence_top_at": "Γ", "conduction_bottom_at": "near k = (0.96, 0.01, 0.01)", "valence_spin_splitting_meV": 0, "valence_spin_splitting_coefficient_α_eV_Å": "under 0.05", "conduction_spin_splitting_meV": 8, "conduction_spin_splitting_coefficient_α_eV_Å": 0.27}, "ground_state": {"method": "r²SCAN", "program": "dft", "energy_above_hull_meV_per_atom": 0, "magnetic_order": "none"}, "notes_on_the_results": {"notes": ["Without the coupling, neither edge is a threefold level that lies clear of the other bands, so no split-off energy is given.", "Spins at the valence edge: the band's two branches lie within 1 meV of each other. Near Γ they have no splitting that is linear in k, or one with a coefficient under 0.05 eV Å. The fit gives about 0.006, which is too small to be resolved here.", "Spins at the conduction edge: the band's two branches lie 8.3 meV apart. The edge lies 0.020 Å⁻¹ from the zone-boundary point k = (1, 0, 0), where time reversal makes them meet, and under 1 meV lower than the band there. Near that point they part by 2αk, with a linear coefficient α of 0.27 eV Å along [0 1 0] and next to nothing across it. The spins keep mostly to one axis, along [1 0 0]. Their component along it makes up 100% of their squared length, with each direction of k weighted by its splitting squared. Rashba's pattern makes up 54% of the spins' squared length, with the same weights.", "The remaining notes are on the crystal's structure and ground state.", "Without spin–orbit coupling, a wide gap in r²SCAN of an oxide of Bi is typically within about 10% of the measured edge of absorption."]}, "run_times": {"this_property": ["r²SCAN+SOC single point with band energies (28 atoms, 36 k-points, with a search for the band edges over many further k-points): 1.9 min on 16 vCPUs (AMD EPYC)."]}}